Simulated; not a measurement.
{"material": "A free film of monoclinic (P2₁/c) HfO2 with (110) faces, 8 layers of cations thick, at its crystal's own lattice, with 1 × (O replaced by 2 Cl) on each face of the cell", "series": ["A free film of monoclinic (P2₁/c) HfO2 with (110) faces, 8 layers of cations thick, at its crystal's own lattice, with both faces ended alike. What changes is the ending.", "A free film of HfO2 with faces that come from the fluorite cube's {110}, 8 layers of cations thick, at its crystal's own lattice, with 1 × (O replaced by 2 Cl) on each face of the cell. What changes is the phase and its face.", "A free film of a compound in the phase monoclinic (P2₁/c) with (110) faces, 8 layers of cations thick, at its crystal's own lattice, with 1 × (O replaced by 2 Cl) on each face of the cell. What changes is the compound."], "method": "Plane-wave PAW DFT in VASP 6.6.1, with static nuclei and a 600 eV cutoff, on a neutral periodic film of Hf16O30Cl4 with 14 Å of vacuum and a dipole correction. It was cut from the crystal's r²SCAN+rVV10 structure (indexed on a cell of 5.087, 5.183 and 5.249 Å at 90.0°, 99.3° and 90.0°), with a face of 5.249 × 7.262 Å at 96.5°. Energies are on a 2×1 k-mesh that is shifted off Γ. Levels are on a 2×2 one with Γ, which can miss a band's edge, and so are HSE06's energies, as differences from r²SCAN+rVV10's. One-shot HSE06 is HSE06's energy and levels on r²SCAN+rVV10's orbitals, without self-consistency. There is no vibrational energy, substrate or electrode. The learned potential PET-MAD, with an electrostatic term of ours, relaxed 572 arrangements of a face on 2 cuts of the crystal, with the inside held, and then 16 whole films. With its steps, r²SCAN+rVV10 relaxed 1 structure. No larger cell was searched, and no other phase unless the film fell into it. Every atom was free, with no symmetry. The other functionals' values are single points on that structure and on its crystal's. By our own marks, a film keeps its phase if at most a twentieth of its middle layers' bonds break, as few are new, and as vectors they lie within 0.42 Å of the crystal's on average. A bond that moves by over 1.2 Å counts as broken.", "known_errors": ["We have no measured energy for this sort of ending.", "The crystals' ionisation energies in HSE06, one-shot or self-consistent, against 9 from photoemission on oxides and GaN: 7% off on average (our mark is 10%), and 3 are too large in size; the changes between them are 71% off (mark 50%), and 24 of 27 go the right way. This missed our marks.", "A search with twice the effort, from another seed, found a lower form, by over 0.02 J/m², in 3 of 34 films with an ending or moved ions that keep their phase. The largest gain was 0.09 J/m², or 8% of their mean surface energy.", "The records give the forms so found, but a film with no such start may have missed as much.", "In PBEsol, Quantum ESPRESSO's energies for each area differ from VASP's by 1.1% on average, in 82 of our bare films.", "On average over the 348 of our bare HfO2 films that had both, one-shot HSE06 differs from self-consistent HSE06 by 0.3% in the energy for each area, +0.05 eV (+0.6%) in the ionisation energy and +0.13 eV (+2.5%) in the gap.", "Another code, our DFT code, with its own PAW files, puts the polar, antipolar and tetragonal crystals' r²SCAN+rVV10 energies over the monoclinic's within 2.1 meV per cation of VASP's, and within 3.5%."], "thickness_at_the_crystal's_density_nm": 1.44, "r²SCAN+rVV10_phase": "Of the 78 bonds that its middle has as cut, it has broken 0, and it has made 0 new. As vectors they lie 0.07 Å from the crystal's. The coordination there is 6.7. So it keeps its phase.", "energies": {"about": "The film's energy over that of its crystal and the gases, for the area of its two faces, so it's their mean. The cell takes up 4 HCl and gives off 2 H2O, as free molecules at 0 K.", "surface_energy_J_per_m2": {"r²SCAN+rVV10": 0.877, "r²SCAN": 0.729, "PBEsol": 0.657, "LDA": 0.758, "one-shot HSE06": 0.616, "spread_as_percent_of_the_main_value": 30}, "the_compound's_usual_phase": "monoclinic (P2₁/c)", "the_film's_energy_over_that_phase's_crystal_and_the_gases_meV_per_cation": {"r²SCAN+rVV10": 259.2, "r²SCAN": 215.5, "PBEsol": 194.0, "LDA": 223.9, "one-shot HSE06": 181.9}, "coverage": "2.64 × (O replaced by 2 Cl) per nm²", "energy_of_the_change_from_the_bare_film_eV": {"for": "each (O replaced by 2 Cl)", "r²SCAN+rVV10": -2.419, "r²SCAN": -2.207, "PBEsol": -2.064, "LDA": -2.272, "one-shot HSE06": -2.128, "methods_agree_on_the_sign": "yes"}}, "r²SCAN+rVV10_stress": {"about": "The film's stress beyond its crystal's, as the mean of its two faces. It's positive where a face would shrink, and x is along the cell's first axis.", "surface_stress_N_per_m": {"xx": -1.14, "yy": 0.28, "xy": -0.13}}, "levels_eV": {"the_top's_vacuum_over_the_bottom's": {"r²SCAN+rVV10": 0.0, "r²SCAN": 0.0, "PBEsol": 0.0, "LDA": 0.0}, "about_the_edges": "Against the vacuum beside each face. The film's own edges are its last filled and first empty levels, wherever in the film they lie. The crystal's edges are those of the bulk, placed by the mean potential at the middle layers' cations, so they leave out surface states and confinement.", "the_film's_own_edges": {"r²SCAN+rVV10": {"top": {"ionisation_energy": 8.4, "electron_affinity": 4.2}, "bottom": {"ionisation_energy": 8.4, "electron_affinity": 4.2}, "gap": 4.2}, "one-shot HSE06": {"top": {"ionisation_energy": 9.08, "electron_affinity": 3.73}, "bottom": {"ionisation_energy": 9.08, "electron_affinity": 3.73}, "gap": 5.35}}, "the_crystal's_edges": {"r²SCAN+rVV10": {"top": {"ionisation_energy": 8.86, "electron_affinity": 4.3}, "bottom": {"ionisation_energy": 8.86, "electron_affinity": 4.3}, "gap": 4.56}, "one-shot HSE06": {"top": {"ionisation_energy": 9.59, "electron_affinity": 3.84}, "bottom": {"ionisation_energy": 9.59, "electron_affinity": 3.84}, "gap": 5.75}}, "change_in_the_crystal's_ionisation_energy_from_the_bare_film_as_the_faces'_mean": {"r²SCAN+rVV10": 2.67, "one-shot HSE06": 2.66, "methods_agree_on_the_sign": "yes"}}, "r²SCAN+rVV10_structure": {"about": "Coordinations are Hoppe's effective ones, with their weighted bond lengths. An anion's charge is Bader's, with its hydrogens'. A face's anions are those down to 1.2 Å under its outer layer of cations.", "space_group_within_0.05_A": "P-1", "its_cut_leaves_two_like_faces": true, "the_crystal": {"coordination": 6.8, "bond_A": 2.125, "bader_charge_e": 2.65, "anions": ["4 O on 3 cations at 2.08 Å, -1.30 e", "4 O on 4 cations at 2.19 Å, -1.35 e"]}, "layers_of_cations_from_the_top": {"coordination": [5.9, 6.7, 6.7, 6.7, 6.7, 6.7, 6.7, 5.9], "bond_A": [2.154, 2.146, 2.121, 2.125, 2.125, 2.121, 2.146, 2.154], "bader_charge_e": [2.58, 2.64, 2.65, 2.65, 2.65, 2.65, 2.64, 2.58]}, "spacings_between_them_A": [1.436, 2.143, 1.493, 2.115, 1.492, 2.143, 1.437], "their_changes_from_the_crystal's_percent": [-4.5, 2.0, -0.8, 0.6, -0.8, 2.0, -4.5], "each_face's_anions_and_any_foreign_ones_inside": {"top": ["1 Cl on 1 cation at 2.36 Å, -0.65 e", "1 Cl on 2 cations at 2.60 Å, -0.68 e", "4 O on 3 cations at 2.08 Å, -1.28 e"], "bottom": ["1 Cl on 1 cation at 2.36 Å, -0.65 e", "1 Cl on 2 cations at 2.60 Å, -0.68 e", "4 O on 3 cations at 2.08 Å, -1.28 e"]}, "cell_A": [[5.249, 0.0, 0.0], [-0.822, 7.215, 0.0], [0.0, 0.0, 31.1]], "fractional_positions": {"Cl": "0.0819 0.2135 0.7753; 0.5383 0.9206 0.7263; 0.4914 0.8888 0.2737; 0.9480 0.5958 0.2247", "O": "0.3535 0.5209 0.7065; 0.8764 0.5351 0.7055; 0.0445 0.0088 0.6851; 0.7297 0.2437 0.6654; 0.2509 0.3277 0.6425; 0.3978 0.7509 0.6401; 0.8921 0.7285 0.6382; 0.4697 0.0388 0.5936; 0.9659 0.0476 0.5929; 0.6118 0.4385 0.5895; 0.1301 0.5308 0.5684; 0.8220 0.7665 0.5475; 0.3340 0.8587 0.5270; 0.9804 0.2461 0.5242; 0.4825 0.2544 0.5214; 0.5472 0.5549 0.4786; 0.0493 0.5632 0.4758; 0.6957 0.9505 0.4730; 0.2078 0.0428 0.4525; 0.8996 0.2785 0.4316; 0.4180 0.3708 0.4105; 0.0639 0.7616 0.4071; 0.5601 0.7705 0.4064; 0.1378 0.0807 0.3618; 0.6320 0.0584 0.3599; 0.7791 0.4815 0.3575; 0.3002 0.5656 0.3346; 0.9852 0.8004 0.3150; 0.1534 0.2742 0.2945; 0.6763 0.2884 0.2935", "Hf": "0.0679 0.2980 0.7020; 0.1489 0.7447 0.6922; 0.6009 0.4977 0.6561; 0.7137 0.9790 0.6458; 0.1630 0.8035 0.5848; 0.2552 0.2779 0.5792; 0.6974 0.0190 0.5367; 0.7843 0.4911 0.5314; 0.2454 0.3182 0.4686; 0.3323 0.7902 0.4633; 0.7746 0.5313 0.4208; 0.8668 0.0058 0.4152; 0.3160 0.8302 0.3542; 0.4290 0.3116 0.3440; 0.8809 0.0646 0.3078; 0.9619 0.5113 0.2980"}}, "run_times": ["a crystal's r²SCAN+rVV10 relaxation in VASP, with steps from PET-MAD (12 atoms): 473 s on 16 vCPUs (AMD EPYC).", "a search of the faces with the learned potential PET-MAD, 7 runs (48 to 50 atoms): 126 to 252 s each on 16 vCPUs (AMD EPYC, Intel Xeon).", "a film's r²SCAN+rVV10 relaxation in VASP, with steps from PET-MAD, 2 runs (48 to 50 atoms): 422 to 497 s each on 16 vCPUs (AMD EPYC, Intel Xeon).", "relaxations with the learned potential PET-MAD, 4 runs (48 to 50 atoms): 19 to 53 s each on 8 vCPUs (AMD EPYC, Intel Xeon).", "a film's single points in VASP, in r²SCAN+rVV10, r²SCAN, PBEsol and the LDA, with Bader's charges by critic2, 2 runs (48 to 50 atoms): 719 to 893 s each on 16 vCPUs (AMD EPYC).", "a film's one-shot HSE06 single point in VASP, after one in r²SCAN+rVV10, 2 runs (48 to 50 atoms): 623 to 683 s each on 16 vCPUs (AMD EPYC).", "a crystal's single points in VASP, in r²SCAN+rVV10, r²SCAN, PBEsol and the LDA, with Bader's charges by critic2 (12 atoms): 161 s on 8 vCPUs (AMD EPYC).", "a crystal's one-shot HSE06 single point in VASP, after one in r²SCAN+rVV10, 2 runs (12 atoms): 135 to 168 s each on 8 vCPUs (AMD EPYC).", "a crystal's single points in VASP, in r²SCAN+rVV10, r²SCAN, PBEsol and the LDA, with Bader's charges by critic2 (12 atoms): 176 s on 16 vCPUs (AMD EPYC).", "a film's HSE06 single point in VASP, after one in r²SCAN+rVV10 (48 atoms): 2,405 s on 32 vCPUs (Intel Xeon).", "a crystal's HSE06 single point in VASP, after one in r²SCAN+rVV10 (12 atoms): 1,142 s on 32 vCPUs (AMD EPYC).", "a molecule's r²SCAN+rVV10 relaxation in VASP, and its single points in the other functionals, 2 runs (2 to 3 atoms): 239 to 457 s each on 16 vCPUs (AMD EPYC)."]}